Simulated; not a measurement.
{"formula": "CuSbS2", "space_group": "Pnma", "property": "the optical frequencies, with the atoms that move in each", "method": {"name": "lattice dynamics at Γ, starting from the crystal as relaxed in MS2", "program": "VASP 6.6.1", "run_in": "MS2", "as_run": ["VASP calculated the vibrations at Γ from displacements in MS2, for the relaxed crystal."], "in_general": "The harmonic frequencies at the zone centre of the primitive cell are calculated in the ground state's own method and magnetic order, for a metal or an insulator. They leave out the longitudinal shift, anharmonicity and the rest of the zone, so they can't show that a crystal is stable. Against 15 or more crystals' measurements, r²SCAN's and HSE06's highest frequency was typically 2 or 3% off, more if soft. Our DFT code gives the force constants, or VASP the forces on displaced atoms, from which our own scripts take them. The scripts impose the crystal's symmetry and the acoustic sum rule, and find the modes."}, "notes": ["VASP calculated the vibrations at Γ from displacements in MS2, for the relaxed crystal."], "structure": {"cell": {"a": 6.046, "b": 3.797, "c": 14.251}, "sites": [["Cu", "4c", 0.2499, 0.25, 0.1696], ["Sb", "4c", 0.2796, 0.25, 0.9406], ["S", "4c", 0.1263, 0.25, 0.3227], ["S", "4c", 0.3782, 0.25, 0.5954]], "relaxed_in": "MS2", "starting_structure": "a measured one from the Crystallography Open Database"}, "values": {"lowest_optical_vibration_at_Γ_in_cm⁻¹": 30, "highest_vibration_at_Γ_without_the_longitudinal_shift_in_cm⁻¹": 338}, "notes_on_the_results": {"notes": ["Optical vibrations at Γ in cm⁻¹, each with the element that has the largest share of its kinetic energy: 30 (81% Sb), 36 (85% Sb), 40 (89% Sb), 44 (63% Sb), 50 (51% Cu), 57 (47% Cu), 62 (65% Sb), 63 (74% Cu), 65 (80% Cu), 70 (80% Cu), 70 (50% Sb), 80 (44% Cu), 85 (61% Cu), 102 (62% Sb), 105 (71% Sb), 126 (68% Cu), 127 (65% Cu), 131 (74% Cu), 136 (79% Cu), 146 (49% Cu), 148 (44% Cu), 169 (74% S), 176 (96% S), 178 (76% S), 185 (84% S), 199 (75% S), 206 (89% S), 206 (87% S), 225 (90% S), 245 (80% S), 251 (76% S), 255 (87% S), 257 (79% S), 264 (83% S), 265 (83% S), 275 (85% S), 283 (85% S), 302 (88% S), 309 (88% S), 310 (85% S), 315 (91% S), 317 (92% S), 323 (93% S), 328 (91% S), 338 (87% S). In a polar crystal these are the transverse frequencies.", "Each element's frequency in cm⁻¹, if one of its atoms moved in every primitive cell, all in step, with the other atoms held, as a root mean square over sites and directions: Cu 132, Sb 122 and S 246. That leaves out the forces between an atom and its own copies, the nearest 3.8 Å away, so an atom that moved alone could be far faster. The root mean square of all the frequencies at Γ, with the three acoustic ones as zero, is 196 cm⁻¹."]}, "run_times": {"this_calculation": ["VASP, MS2 forces in one displaced cell for Γ phonons, 32 runs (16 atoms): from 5.2 min to 43 min (both of those: 80 k-points) on 16 vCPUs, summing to 9.7 h."]}}